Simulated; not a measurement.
{"formula": "HgGa4Sb4Te", "space_group": "R3m", "property": "point defect", "of": {"defect": "Yb on Hg's site"}, "method": {"name": "r²SCAN+rVV10 supercell at one k-point, searched from several starting structures in PBEsol, corrected for its size, and set against HSE06's band edges", "program": "VASP 6.6.1, with our DFT code for the band edges and the permittivity, and pydefect 0.10.1 for the correction", "known_error": "Levels of a 4f shell weren't checked against measurement, but in r²SCAN Eu's lay 1.1 and 2.9 eV nearer the valence band, in two crystals, than an empirical model of spectra puts them; formation energies were 0.5 eV off for Schottky and Frenkel pairs, nearly all in halides, and a like calculation of neutral oxygen vacancies was 0.8 eV off."}, "notes": ["The band edges are HSE06's, by our DFT code, 0.6 eV apart. Aligned by the mean electrostatic potential, HSE06's valence-band top lies 0.16 eV below r²SCAN+rVV10's, and its conduction-band bottom 0.22 eV above r²SCAN+rVV10's, whose gap is 0.20 eV with the supercell's settings. Spin–orbit coupling is left out, and may narrow that gap by up to a few tenths of an eV. Unless it is said below, a deep level stays put while those edges move, so its depth changes by that edge's shift.", "An electron that might trap itself beside it wasn't sought. Only the nearest neighbours are listed, so longer bonds may be left out.", "The remaining notes are on the crystal's structure and ground state.", "Without spin–orbit coupling, a narrow gap in r²SCAN+rVV10 of a compound of Sb, Te, Hg or Tl can be too wide as well as too narrow.", "With spin–orbit coupling a gap in r²SCAN+rVV10 is usually too narrow, so it needn't be nearer the real one than the gap without."], "caution": "Some of these results are doubtful; see the notes after them.", "values": {"stable_charges": null, "transition_levels": null, "formation_energy_with_fermi_level_at_valence_band_top_eV": null, "formation_energy_with_fermi_level_in_mid_gap_eV": null}, "structure": {"cell": {"a": 4.352, "c": 54.059}, "sites": [["Hg", "3a", 0, 0, 0], ["Ga", "3a", 0, 0, 0.196], ["Ga", "3a", 0, 0, 0.3993], ["Ga", "3a", 0, 0, 0.594], ["Ga", "3a", 0, 0, 0.7976], ["Sb", "3a", 0, 0, 0.0502], ["Sb", "3a", 0, 0, 0.245], ["Sb", "3a", 0, 0, 0.4483], ["Sb", "3a", 0, 0, 0.8466], ["Te", "3a", 0, 0, 0.6425]], "relaxed_in": "r²SCAN+rVV10", "starting_structure": "a calculated one, made by putting other elements into a structure from the Materials Project or the Crystallography Open Database and relaxing it with the learned potential PET-OMat"}, "ground_state": {"method": "r²SCAN+rVV10", "program": "our DFT code", "energy_above_hull_meV_per_atom": 15, "magnetic_order": "none"}, "notes_on_the_results": {"notes": ["Charges from +2 to −2 were calculated, in a supercell of 70 atoms whose images lie 11.5 Å apart. There, at one mean-value k-point, away from Γ, VASP relaxed 15 defect structures with PBEsol, and then, with r²SCAN+rVV10, the best at each charge that the defect held. A relaxation stops, often at its first step in the second functional, once it is predicted to gain under 4 meV more in the first or 8 meV in the second, and that gain is counted. One that runs out of steps may have up to 50 meV left. The size correction (after Kumagai and Oba) uses a static permittivity of 15.3 to 15.4 by axis, from our DFT code's perturbation theory with r²SCAN. That functional gives this crystal a direct gap of only 0.22 eV, so the permittivity is a rough one, from a coarse k-mesh that avoids the points of high symmetry.", "The defect's levels aren't settled, since at a charge of +2, +1, −1 and −2 a run didn't finish or didn't settle.", "The study goes on without counting those runs of the defect, so none of the numbers below is settled. That leaves no calculated state at a charge of +2, +1, −1 and −2, though one there may be stable. It may lie far lower, so any formation energy below may be far too high, and any charge beyond those that were calculated is a guess. The states that are counted give no level in the gap.", "At a charge of 0, it has 3 Te at 2.92 Å and 1 Sb at 2.98 Å, where Hg had 1 Sb at 2.71 Å and 3 Te at 2.83 Å.", "Formation energy, not settled: 1.62 eV with the Fermi level in mid-gap (1.62 eV at the valence-band top and 1.62 eV at the conduction-band bottom), under the conditions of growth that favour the defect most, with chemical potentials, counted from the elements at 0 K, of −3.36 eV for Yb and 0.00 eV for Hg, in equilibrium with elemental Hg, elemental Sb, solid GaSb from the Materials Project, solid GaTe from the Materials Project and solid Yb₅Te₆ from our own calculations. These energies put the crystal 15 meV per atom above its competing phases of other formulas, which is within the functional's error, so it is taken as level with them, which narrows the chemical potentials' range or fixes them.", "At a charge of +2, +1, 0, −1 and −2 at least one starting structure didn't settle, or rearranged the whole cell, and is left out. Where Yb has a partly filled d or f shell, its levels are less sure, since r²SCAN misplaces such a shell. Spin–orbit coupling is left out, though it is strong in the f shell of Yb. Not every starting structure settled in the search for a distortion that traps a hole at a charge of 0, so a lower state at a charge of +1 may have been missed."]}, "run_times": {"this_property": ["Our DFT code, r²SCAN single point, 2 runs (10 atoms): 8 s (49 k-points) and 14 s (169 k-points) on 4 vCPUs (AMD EPYC).", "Our DFT code, r²SCAN single point with band energies, 3 runs (10 atoms, 100 k-points): from 12 s (bands at 3 k-points) to 18 s (bands at 55 k-points) on 4 vCPUs (AMD EPYC), summing to 47 s.", "Our DFT code, HSE06 single point with band energies, 2 runs (10 atoms, 64 k-points, bands at 3 k-points): 2.3 to 2.4 min each on 16 vCPUs (AMD EPYC).", "Our DFT code, r²SCAN single point with band energies (10 atoms, 100 k-points, bands at 4 k-points): 12 s on 4 vCPUs (Intel Xeon 6975P-C).", "Our DFT code, r²SCAN DFPT permittivity and Born charges with their ground state (10 atoms, 25 k-points): 5.8 min on 4 vCPUs (AMD EPYC 9R45).", "Our DFT code, r²SCAN DFPT Γ-point phonons with their ground state (10 atoms, 25 k-points): 52 min on 4 vCPUs (Intel Xeon 6975P-C).", "pydefect, finite-size charge corrections, 2 runs: 2 s each on 4 vCPUs (Intel Xeon).", "Its runs, timed or not, include those on the perfect crystal, and any on an element, but not those behind its hull of competing phases."]}}